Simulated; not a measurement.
{"formula": "KC2O2N5", "space_group": "P-1", "property": "spin–orbit splittings at the band edges", "method": {"name": "r²SCAN with spin–orbit coupling", "program": "dft", "known_error": "In our tests on 11 semiconductors with no atom heavier than tellurium, r²SCAN's split-off energies were typically 5% under the measured ones (in Carrier and Wei, arXiv:cond-mat/0403409), while its gaps are usually too narrow, and its spin splittings have had only one test against measurement (Sakano et al., arXiv:1205.3005)."}, "notes": ["The bands, and so the gap, were made self-consistent with spin–orbit coupling, with no atom moved.", "The crystal has an inversion, which with time reversal keeps every level twofold, so no band's spins are split.", "Coordinates of k are in the reciprocal axes of the conventional cell.", "The remaining notes are on the crystal's structure and ground state.", "The gap in r²SCAN is typically 20 to 30% too narrow, by our tests."], "values": {"r²SCAN_gap_without_the_coupling_eV": 2.57, "r²SCAN_gap_with_the_coupling_eV": 2.57, "valence_top_at": "near k = (0.5, 0, 0.42)", "conduction_bottom_at": "zone-boundary point k = (0, 0, 0.5)", "valence_spin_splitting_meV": 0, "valence_spin_splitting_coefficient_α_eV_Å": 0, "conduction_spin_splitting_meV": 0, "conduction_spin_splitting_coefficient_α_eV_Å": 0}, "structure": {"cell": {"a": 7.216, "b": 7.275, "c": 11.569, "alpha": 89.17, "beta": 73.1, "gamma": 64.59}, "sites": [["K", "2i", 0.0435, 0.4443, 0.1857], ["K", "2i", 0.348, 0.3284, 0.4481], ["C", "2i", 0.1064, 0.9255, 0.2928], ["C", "2i", 0.2996, 0.9335, 0.9945], ["C", "2i", 0.312, 0.804, 0.2023], ["C", "2i", 0.397, 0.7967, 0.0732], ["O", "2i", 0.0353, 0.652, 0.3791], ["O", "2i", 0.3553, 0.4517, 0.8746], ["O", "2i", 0.4448, 0.2359, 0.2005], ["O", "2i", 0.5061, 0.4008, 0.6687], ["N", "2i", 0.0056, 0.8708, 0.684], ["N", "2i", 0.0076, 0.1579, 0.6288], ["N", "2i", 0.0956, 0.1906, 0.9276], ["N", "2i", 0.12, 0.1104, 0.029], ["N", "2i", 0.1844, 0.8328, 0.5929], ["N", "2i", 0.1893, 1.0039, 0.5578], ["N", "2i", 0.2523, 0.0726, 0.8306], ["N", "2i", 0.3838, 0.909, 0.8706], ["N", "2i", 0.4073, 0.3553, 0.9697], ["N", "2i", 0.4684, 0.6554, 0.2351]], "relaxed_in": "r²SCAN", "starting_structure": "a measured one from the Crystallography Open Database"}, "ground_state": {"method": "r²SCAN", "program": "dft", "energy_above_hull_meV_per_atom": 669, "magnetic_order": "none"}, "notes_on_the_results": {"notes": ["Without the coupling, neither edge is a threefold level that lies clear of the other bands, so no split-off energy is given."]}, "run_times": {"this_property": ["r²SCAN+SOC single point with band energies (40 atoms, 24 k-points, with a search for the band edges over many further k-points): 38 s on 16 vCPUs (AMD EPYC)."]}}